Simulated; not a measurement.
{"formula": "NiCr2PaO8", "space_group": "I-4m2", "property": "band gap", "method": {"name": "HSE06, without phonons or spin–orbit coupling, but for the values that name the coupling", "program": "dft", "known_error": "In our tests on 44 magnetic insulators of 3d metals, HSE06 missed the measured gap, mostly an edge of absorption, by 0.7 eV on average, and was usually too wide."}, "notes": ["HSE06 can hold up moments and open a false gap in a compound that is really a metal, as many with one d electron or a mixed valence are.", "That is with the moments along c, and is only an estimate, since a magnet's band edges may be other states in the two methods.", "Coordinates of k are in the reciprocal axes of the conventional cell.", "The remaining notes are on the crystal's structure and ground state.", "Few compounds of Pa have been made, so a missing competing phase is likelier than usual.", "r²SCAN+U can choose the wrong magnetic order, or give one to a crystal that really has none."], "structure": {"cell": {"a": 6.833, "c": 6.403}, "sites": [["Ni", "2a", 0, 0, 0], ["Cr", "2b", 0, 0, 0.5], ["Cr", "2c", 0, 0.5, 0.25], ["Pa", "2d", 0, 0.5, 0.75], ["O", "8i", 0.1945, 0, 0.3249], ["O", "8i", 0.3095, 0, 0.9237]], "relaxed_in": "r²SCAN+U (U = 2.4 eV on Ni and 1 eV on Cr)", "starting_structure": "a calculated one from the Alexandria database"}, "values": {"band_gap_eV": 1.89, "gap_type": "direct", "valence_top_at": "zone-boundary point k = (0.5, 0.5, 0.5)", "conduction_bottom_at": "zone-boundary point k = (0.5, 0.5, 0.5)", "least_direct_gap_eV": 1.89, "band_gap_with_spin_orbit_eV": 1.88, "sizes_of_the_largest_moments_within_atomic_spheres_μB": {"Ni": 1.78, "Cr": 1.48}}, "ground_state": {"method": "r²SCAN+U", "program": "dft", "energy_above_hull_meV_per_atom": 220, "band_gap_eV": 0.23, "band_gap_with_spin_orbit_eV": 0.22, "magnetic_order": "ferrimagnetic"}, "notes_on_the_results": {"notes": ["Both edges belong to the majority spin.", "The gap with spin–orbit coupling is HSE06's, less the 0.01 eV that the coupling takes from the gap in r²SCAN+U on this structure.", "The coupling changes the ground state's gap by at most a third, and on average narrows its direct gaps by under a third of the least one, so the bands are taken not to be inverted by it."]}, "run_times": {"this_property": ["HSE06 single point with band energies, 2 runs (12 atoms, 45 k-points, spin-polarised): 78 s (bands at 3 k-points) and 1.9 min (bands at 4 k-points) on 16 vCPUs (Intel Xeon)."]}}